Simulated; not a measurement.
{"formula": "TiV2Cr", "space_group": "Immm", "property": "magnetic ground state among collinear orders", "method": {"name": "r²SCAN", "program": "dft", "known_error": "On metals of V to Ni other than oxides and halides in our tests, it told rightly whether a magnet has a net moment or is an antiferromagnet in 82 of 96, made strong magnets' net moments 14% too large on average, and gave moments to 13 of 22 that have no magnetic order. Its competing phases and elements may have used any of our builds. Put on one zero, their energies agreed within 0.13 meV per atom in nine of ten, but about one magnetic run in fifty ended in another state."}, "notes": ["The moments are spins alone, and a site's is that within a sphere whose radius is about 0.4 of its atom's shortest bond.", "r²SCAN puts the magnetic metals Cr, Fe and Co too low in energy beside many of their compounds, so one that has been made can seem unstable, most of all where that element is among its competing phases.", "Plain r²SCAN's moments in the antiferromagnetic metals that we tested were about right where the measured ones are large, but 1 to 2 μB too high where those are about 2 μB or less. Plain r²SCAN also gives moments, small or large, to many metals that have no magnetic order."], "caution": "Some of these results are doubtful; see the notes after them.", "structure": {"cell": {"a": 3.041, "b": 4.352, "c": 8.521}, "sites": [["Ti", "2a", 0, 0, 0], ["V", "4j", 0.5, 0, 0.2684], ["Cr", "2c", 0.5, 0.5, 0]], "relaxed_in": "r²SCAN", "starting_structure": "a calculated one, made by putting other elements into a structure from the Materials Project or the Crystallography Open Database and relaxing it with the learned potential PET-OMat"}, "values": {"magnetic_order": "antiferromagnetic", "kind_of_order_is_decided_in_this_method": true, "net_moment_μB_per_formula_unit": 0.0, "site_moments_μB": {"V": [1.16, -1.16], "Cr": [1.47, -1.47]}, "list_of_orders": [{"order": "the ground state's order (spins opposed in all of the Cr–V pairs at 2.49 Å and all of the V–V pairs at 2.67 Å)", "energy_meV_per_magnetic_atom": -42}, {"order": "Cr opposed to V (spins opposed in all of the Cr–V pairs at 2.49 Å and none of the V–V pairs at 2.67 Å) (0.9 μB on V)", "energy_meV_per_magnetic_atom": -29}, {"order": "spins opposed in half of the Cr–V pairs at 2.49 Å and half of the V–V pairs at 2.67 Å (0.5 μB on V and 0.6 μB on Cr)", "energy_meV_per_magnetic_atom": -1.7}, {"order": "no moments", "energy_meV_per_magnetic_atom": 0}]}, "ground_state": {"method": "r²SCAN", "program": "dft", "energy_above_hull_meV_per_atom": 65}, "notes_on_the_results": {"notes": ["By their coarse meshes of k-points, the list's energies can be several meV off.", "Spins are opposed in all of the Cr–V pairs at 2.49 Å and in all of the V–V pairs at 2.67 Å. The spins form alternating (100) layers, 1.5 Å apart.", "This is the lowest state found from 25 collinear starts. The list's distances and energies, per V or Cr atom, are from rougher runs with fewer k-points, on one structure close to the final one. With the two compared states relaxed and with the full k-points, this state lies 25 meV per V or Cr atom below the state without moments."]}}